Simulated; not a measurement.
{"formula": "LaHfAs2", "space_group": "R-3m", "property": "relaxed structure and formation energy", "method": {"name": "r²SCAN", "program": "dft", "known_error": "On compounds other than oxides and halides in our tests, it missed measured formation enthalpies by 0.06 eV per atom and volumes by 1.6% on average. Its competing phases and elements may have used any of our builds. Put on one zero, their energies agreed within 0.13 meV per atom in nine of ten, but about one magnetic run in fifty ended in another state."}, "notes": ["A learned potential took the relaxation's first steps, and DFT finished it. No distortion of lower symmetry was looked for, except any that an order of spins or orbitals brings, so the crystal may be unstable against one.", "The values with spin–orbit coupling rest on a further run, with no atom moved. All the others leave it out.", "The hull is built from a list of measured and predicted phases of these elements, in the same method. Most of those were relaxed by a learned potential and then loosely by DFT, which in a few left the potential's cell as it was.", "In our tests the cohesive energies of 22 transition metals missed by 0.4 eV per atom on average, and a compound carries its elements' errors in proportion.", "The states at the Fermi level are averaged over about 0.1 eV.", "The formation energy is relative to double hcp La, hcp Hf and black As (not its usual form).", "Our list of phases has no other structure of this formula, so none was compared."], "values": {"formation_energy_eV_per_atom": -1.474, "energy_above_hull_meV_per_atom": 20, "cohesive_energy_eV_per_atom": 5.48, "band_gap_eV": 0.0, "states_at_fermi_level_per_eV_per_atom": 0.4, "unenhanced_sommerfeld_coefficient_mJ_per_K2_per_mol_of_atoms": 0.93, "density_g_per_cm3": 8.1, "volume_Å3_per_atom": 23.93, "magnetic_order": "none", "formation_energy_with_spin_orbit_eV_per_atom": -1.473, "band_gap_with_spin_orbit_eV": 0.0, "states_at_fermi_level_with_spin_orbit_per_eV_per_atom": 0.4, "dimensions_of_bonding": 3, "is_polar": false, "nearest_neighbours_Å": {"Hf–As": 2.76, "La–As": 3.02}, "neighbours": {"La": "6 As at 3.02 Å [LaAs₆ octahedron, angles 84 to 96°]", "Hf": "6 As at 2.76 Å [HfAs₆ octahedron, angles 86 to 94°]", "As": "3 Hf at 2.76 Å and 3 La at 3.02 Å"}, "lowest_mixture_of_other_formulas": [{"formula": "HfAs", "space_group": "P6_3/mmc", "share_of_atoms": 0.5, "formation_energy_eV_per_atom": -1.151, "structure_is_from": "the Materials Project"}, {"formula": "LaAs", "space_group": "Fm-3m", "share_of_atoms": 0.5, "formation_energy_eV_per_atom": -1.838, "structure_is_from": "the Materials Project"}], "energy_above_that_mixture_meV_per_atom": 20}, "structure": {"cell": {"a": 4.041, "c": 20.308}, "sites": [["La", "3a", 0, 0, 0], ["Hf", "3b", 0, 0, 0.5], ["As", "6c", 0, 0, 0.2388]], "relaxed_in": "r²SCAN", "before_relaxation": {"source": "a calculated one from the Alexandria database", "space_group": "R-3m", "cell": {"a": 4.047, "c": 20.306}, "sites": [["La", "3a", 0, 0, 0], ["Hf", "3b", 0, 0, 0.5], ["As", "6c", 0, 0, 0.2392]]}}, "notes_on_the_results": {"notes": ["Through its 6 As, La shares edges with 6 La and 6 Hf, and corners with 6 Hf. Through its 6 As, Hf shares edges with 6 La and 6 Hf, and corners with 6 La.", "No lower state came from starting with parallel or opposed spins."]}, "run_times": {"relaxation_and_ground_state": ["The learned potential PET-MAD, first guess at the structure, which DFT may not use (4 atoms): 12 s on 4 vCPUs (AMD EPYC).", "r²SCAN single point, 6 runs: from 5 s to 11 s (both of those: 4 atoms, 392 k-points, spin-polarised, light settings) on 4 vCPUs, summing to 46 s.", "r²SCAN single point, 2 runs (8 atoms, 196 k-points, spin-polarised, light settings): 4 to 5 s each on 16 vCPUs (AMD EPYC).", "r²SCAN relaxation (4 atoms, 500 k-points, 4 steps): 13 s on 4 vCPUs (Intel Xeon).", "r²SCAN relaxation (4 atoms, 2,704 k-points, 4 steps): 14 s on 16 vCPUs (Intel Xeon).", "r²SCAN single point with band energies (4 atoms, 500 k-points, bands at 213 k-points): 7 s on 4 vCPUs (AMD EPYC).", "r²SCAN single point with density of states (4 atoms, 1,372 k-points): 20 s on 4 vCPUs (Intel Xeon).", "r²SCAN+SOC single point with density of states (4 atoms, 1,372 k-points): 22 s on 16 vCPUs (Intel Xeon).", "Together these used 19 vCPU-minutes."]}}